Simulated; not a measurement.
{"formula": "La6Ir2Se3S", "space_group": "C2/m", "property": "orbital make-up of the electronic states", "method": {"name": "r²SCAN+rVV10, with Löwdin's projections of the states", "program": "our DFT code", "known_error": "In our tests on 61 crystals, our DFT code and VASP agreed within 0.05 eV on a centre and 1 point on a share nine times in ten, but another choice of orbitals often changes a share by 10 to 60% of itself, and typically moves a centre by 0.1 eV, or by 0.3 for an early metal's d and 0.7 for a metal's p."}, "notes": ["Our DFT code projects the states on free atoms' orbitals, made orthogonal by Löwdin's method, and our own script averages over energy, so counts and shares are approximate.", "A shell's centre is the mean energy of the middle 80% of its filled states, over all its element's atoms, and its marks are the means around their 10% and 90% points. Its count includes its share of the bonds, so a formally empty shell has one too.", "Energies are from the Fermi level, and states are counted down to −12 eV, or −17 for La 5d, Se 4p and S 3p. A shell may have gaps between its marks, so its centre is a mean and needn't be a level. Weight in a distant band can pull a mark far out, and the centre too.", "Densities of states are of both spins, and are converged to about 5%, except beside narrow peaks and in dips. Those at the Fermi level are averaged over about 0.1 eV, so beside a steep edge they take in its tail.", "The rest of the states lies in shells that aren't named, such as most elements' outer s, or in no orbital, as between the atoms. Most metals' empty p shells aren't projected on, so their neighbours' counts and shares take in part of that weight.", "The d shell of La is wide enough to take in part of the neighbours' states, so its weight in the filled states and at the Fermi level can be too high.", "The f shell of La is empty in the free atom, so its count is mixed in from other states, and its weight in the filled states and at the Fermi level depends much on the projection.", "These states are calculated without spin–orbit coupling, which would split Ir 5d and Se 4p."], "values": {"filled_shells": {"La 5d": {"electrons_per_atom": 2.0, "centre_eV": -3.09, "lower_mark_eV": null, "upper_mark_eV": -0.3}, "La 4f": {"electrons_per_atom": 0.2, "centre_eV": -2.58, "lower_mark_eV": -4.0, "upper_mark_eV": -0.4}, "Ir 5d": {"electrons_per_atom": 8.0, "centre_eV": -2.75, "lower_mark_eV": -3.5, "upper_mark_eV": -2.3}, "Se 4p": {"electrons_per_atom": 4.5, "centre_eV": -3.89, "lower_mark_eV": -4.7, "upper_mark_eV": -2.6}, "S 3p": {"electrons_per_atom": 4.6, "centre_eV": -4.45, "lower_mark_eV": -5.0, "upper_mark_eV": -3.5}}, "states_at_the_fermi_level_per_eV_per_atom": 0.57, "mean_states_per_eV_per_atom_in_ranges_from_the_fermi_level": {"−1.5 to 0 eV": 0.22, "−0.3 to 0 eV": 0.44, "0 to 0.3 eV": 0.6, "0 to 1.5 eV": 0.79}, "shares_at_the_fermi_level_percent": {"La 5d": 68, "La 4f": 8, "Se 4p": 5, "Ir 5d": 4, "S 3p": 1, "the rest": 14}, "states_at_the_fermi_level_per_eV_per_atom_of_its_element": {"La 5d": 0.77, "La 4f": 0.089, "Ir 5d": 0.13, "Se 4p": 0.12, "S 3p": 0.039}}, "structure": {"cell": {"a": 18.788, "b": 4.191, "c": 8.74, "beta": 105.81}, "sites": [["La", "4i", 0.1677, 0, 0.608], ["La", "4i", 0.1728, 0, 0.0717], ["La", "4i", 0.4897, 0, 0.2492], ["Ir", "4i", 0.334, 0, 0.1677], ["Se", "2a", 0, 0, 0], ["Se", "4i", 0.3397, 0, 0.6606], ["S", "2c", 0, 0, 0.5]], "relaxed_in": "r²SCAN+rVV10", "starting_structure": "a calculated one from the Alexandria database"}, "ground_state": {"method": "r²SCAN+rVV10", "program": "our DFT code", "energy_above_hull_meV_per_atom": 5, "magnetic_order": "none"}, "notes_on_the_results": {"notes": ["Part of La 5d lies far down, among the s bands, which pull its lower mark down to −6.8 eV, so that isn't given as a value.", "Within 1.5 eV of the Fermi level the density of states, per eV and atom and averaged over about 0.1 eV, is highest (1.24) at the upper end of that range. Unaveraged, it is under 0.002, as in a gap or a very light band, from about −2.07 to −0.97 eV."]}, "run_times": {"this_property": ["Our DFT code, r²SCAN+rVV10 single point with density of states (12 atoms, 405 k-points, 2,048-point k-mesh for the density of states): 1.9 min on 16 vCPUs (AMD EPYC)."]}}